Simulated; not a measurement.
{"formula": "Hg2CdSe2S", "space_group": "Cmc2_1", "property": "lattice thermal conductivity", "of": {"temperature_K": 300}, "method": {"name": "the phonons' Boltzmann equation with three-phonon, four-phonon and isotope scattering but none by electrons, and wave-like tunnelling between branches, on forces from r²SCAN+rVV10", "program": "The DFT code, phono3py 4.13 and FourPhonon 1.3, with our own scripts for the force constants", "known_error": "In our tests near 300 K, some in PBEsol, crystals that were too anharmonic for this method or had imaginary modes came out at 0.3 to 4 times the measured value."}, "notes": ["Hg and Cd are ordered here on sites with like surroundings, over which a real sample may mix them at random. The conductivity is the ordered model's. Scattering by disorder is left out, so the disordered alloy's may be several times lower, above all where it mixes unlike masses.", "The supercells' electrons are smeared by 0.2 eV, which weakens any anomaly that comes from the Fermi surface.", "Wavevectors q are in the reciprocal axes of the conventional cell.", "The values leave out spin–orbit coupling."], "caution": "Some of these results are doubtful; see the notes after them.", "values": {"conductivity_W_per_m_K": null}, "structure": {"cell": {"a": 12.823, "b": 7.397, "c": 6.99}, "sites": [["Hg", "8b", 0.1622, 0.1732, 0], ["Cd", "4a", 0, 0.3433, 0.4815], ["Se", "8b", 0.1637, 0.1685, 0.618], ["S", "4a", 0, 0.3398, 0.1191]], "relaxed_in": "r²SCAN+rVV10", "starting_structure": "a calculated one from the Alexandria database"}, "ground_state": {"method": "r²SCAN+rVV10", "program": "dft", "energy_above_hull_meV_per_atom": 39, "magnetic_order": "none"}, "notes_on_the_results": {"notes": ["The conductivity isn't settled, since at 300 K the calculated widths of its phonons are on average 9.2% of their frequencies, and we trust this perturbation theory only up to 8%. Without four-phonon scattering, whose calculated rates are unsure once they are so high, the mean width would be 3.5%. The fitted force constants give no imaginary phonon.", "The solution itself came to 0.39 W/(m K), as a mean over directions. That and the figures below may be far off, and count as no values. In our tests, crystals that were too anharmonic mostly came out at 0.4 to 0.9 times their measured conductivities, but CuI at 4 times. The force constants were fitted to the forces in 118 randomly displaced supercells, without the long-range forces of Born charges, which need a gap.", "By direction, the solution came to 0.34 W/(m K) along a, 0.37 along b and 0.45 along c.", "In r²SCAN+rVV10 the crystal has no gap, or one of under 0.1 eV. Heat that electrons carry, which is most of a good metal's, is left out, and so is their scattering of phonons. In our test, InAs, InSb and black phosphorus, whose calculated gaps are under 0.1 eV, came within 13% of their measured conductivities. Cu, TiC and θ-TaN came within 15% of the lattice's part in published calculations that have that scattering, but W was 4 times as high. Al was about 2 to 3.5 times as high as published even without it. TiN, HfN, TaC and NbC, which were checked for their high values, were 4 to 9 times as high as published lattice parts.", "The heat capacity is 1.44 MJ/(m³ K). In displacements as large as classical thermal motion's, the cubic forces are 26% of the harmonic ones. The strongest bonds set that figure, which says little of a loosely held atom. Over all the modes, most of which carry little heat, the phonons' widths are on average 9.2% of their frequencies, and would be 3.5% without four-phonon scattering. Four-phonon collisions make 42% of the scattering of those that carry the heat.", "Half of the heat is carried by phonons below 41 cm⁻¹, and nine tenths below 88, in a spectrum that reaches 279 and whose widest gap runs from 187 to 245. Half is carried by free paths of over 3.9 nm, in modes that hold 1.5% of the heat capacity. Half is carried by phonons that are faster than 1.2 km/s, and half by those that live longer than 2.4 ps. These medians follow whichever modes still carry the heat, so more scattering can raise them.", "By frequency, in steps of 10 cm⁻¹ from zero, the shares of the heat are 18, 20, 7, 5, 4, 7, 10, 10, 12 and 3%, with 5% above 100. By branch, counted from the lowest at each wavevector, the first 6 carry 16, 20, 1, 1, 3 and 2%, and the other 30 together 57%.", "These are the 8 modes with the largest shares of the heat on this mesh of 810 wavevectors, each with its number of equivalent wavevectors, its frequency, speed and lifetime, and their joint share: branch 2 at q = (1/5, 1/9, 1/9), ×8, 13 cm⁻¹, 1.4 km/s, 23 ps, 2.8%; branch 2 at q = (1/5, 0, 0), ×2, 7 cm⁻¹, 1.3 km/s, 75 ps, 2.7%; branch 2 at q = (0, 1/9, 1/9), ×4, 11 cm⁻¹, 1.4 km/s, 37 ps, 2.6%; branch 2 at q = (0, 1/9, 0), ×2, 6 cm⁻¹, 1.2 km/s, 72 ps, 2.1%; branch 1 at q = (1/5, 0, 1/9), ×4, 9 cm⁻¹, 1.2 km/s, 40 ps, 2.1%; branch 1 at q = (0, 0, 1/9), ×2, 6 cm⁻¹, 1.1 km/s, 73 ps, 1.9%; branch 1 at q = (0, 1/9, 0), ×2, 5 cm⁻¹, 1.1 km/s, 80 ps, 1.9%; branch 2 at q = (1/5, 1/9, 0), ×4, 9 cm⁻¹, 1.2 km/s, 38 ps, 1.8%. The modes nearest Γ also stand for the longer waves that the mesh misses, so their shares, and those of the lowest frequencies, depend on the mesh. The four-phonon rates are sampled at random, so the lifetime and share of a mode that is scattered mostly that way can be far off.", "It would be 111% higher without four-phonon scattering, the same with one isotope of each element, and the same by relaxation times, which treat every collision as resisting the flow. The rise without four-phonon scattering is more than those collisions' share suggests, partly since it rests on modes with little other scattering, which are sampled coarsely. Tunnelling between modes gives 27% of it, or 0.11 W/(m K), which is left out of the shares of the heat above. Our own correction for the longest sound waves, which phono3py's mesh samples poorly, gives 8% of the conductivity. In grains of 100 nm, whose walls scatter every phonon, it is 0.35 W/(m K), or 90% as much. Of the heat in those grains, tunnelling aside, half is carried below 53 cm⁻¹ and nine tenths below 89, and the lowest three branches carry 29%. With the bulk crystal's tunnelling, the conductivity within such a grain is 0.30 W/(m K) along a, 0.33 along b and 0.41 along c. Tunnelling isn't calculated again for the mean values without four-phonon scattering, with one isotope of each element and in grains, but is held at 0.11 W/(m K).", "By the fitted force constants, the lowest optical mode at Γ is 17 cm⁻¹, moving the atoms mostly along b, with 80% of its kinetic energy on Hg and 16% on Se; and the lowest mode of the waves that double the cell, at q = (0, 0, 1/2), is 11 cm⁻¹, with 83% of its kinetic energy on Hg and 14% on Se. Under 40 cm⁻¹ the fit can be off by tens of cm⁻¹, and can hide a weak instability.", "At 300 K its phonons are strongly damped. Heat then also shifts their frequencies, which is left out, and can change the value by a third or more.", "A separate calculation of its harmonic spectrum, by frozen waves, found no imaginary mode at its own wavevectors.", "The remaining notes are on the crystal's structure and ground state.", "In r²SCAN+rVV10, a gap as narrow as this crystal's is often half the real one, or less."]}, "run_times": {"this_property": ["Drawing of randomly displaced supercells: 1 s on 4 vCPUs (AMD EPYC).", "r²SCAN+rVV10 single point, 122 runs: from 25 s (36 atoms, 16 k-points) to 1.8 min (60 atoms, 36 k-points) on 16 vCPUs (AMD EPYC), summing to 1.8 h.", "phono3py and FourPhonon, phonon Boltzmann transport with three-phonon scattering and randomly sampled four-phonon processes, after a fit of force constants to given forces (12 atoms, 810 three-phonon q-points): 4.5 min on 16 vCPUs (AMD EPYC).", "Together these used 31 vCPU-hours."]}}